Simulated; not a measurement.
{"film": "amorphous In–Ga–Zn oxide (In:Ga:Zn = 2:1:2)", "defect": "an oxygen vacancy", "method": "Plane-wave PAW DFT in VASP 6.6.1, with the potentials In_d, Ga_d_GW, Zn, O and H, at 450 eV, in a periodic amorphous cell of about 72 metal atoms, made self-consistent at the one k-point (¼, ¼, ¼). Each run begins with a rough one in PBEsol, which in a charged cell gives a BRMIX warning, as it starts from neutral atoms. Every run is a single point at a structure that r²SCAN relaxed in our DFT code, in a cell that a learned potential had quenched. A defect's structure is a minimum from a search about one site. It needn't be the lowest there, nor its charge the stable one. The cell has one defect for about 100 O, and a uniform background cancels any charge. Its O are matched to the perfect film's by the least movement, which also names any vacant site, and a distance from the defect is from the nearest of that site and its H. r²SCAN and LAK are meta-GGAs, and HSE06 is a screened hybrid. A shift is a core electron's binding energy, as XPS sees it, less its element's mean in the perfect cell. An initial-state shift has no hole, and is that of the depth of r²SCAN's 1s level, for the metals too. A shift with the hole comes from the cost in total energy of taking an electron from one atom's O 1s, In 3d, Ga 2p or Zn 2p shell and out of the cell, while the valence electrons relax, without spin, and the atoms and the other core electrons are held. That cost less the 1s level's depth is set against its mean over eight O, or two atoms of that metal, drawn at random from the perfect cell, and the difference is added to the initial-state shift. A defect's cell is aligned with the perfect one on the levels of the half of the atoms that lie furthest from the defect. The atoms described are any hydroxyl's O, the nearest metal to any H on metal and, where electrons are trapped, the nearby metal or pair of metals whose spheres gain most s electrons in r²SCAN. Beside an H, those must also match the metals that hold the electrons in our DFT code. If that leaves no O or no metal, the most changed one is added, which is that within 4 Å whose 1s level the defect moves most, up or down. In, Ga and Zn count as bonded to O within 2.65, 2.35 and 2.5 Å, and to H within 2.45, 2.2 and 2.25, and H to O within 1.3.", "film's_making": "The film is modelled by 7 cubic, periodic and stoichiometric cells of 161 atoms, with no surface and no hydrogen of their own. A learned potential cooled each from a melt, at 10 K/ps from 1,900 to 700 K, at no pressure. 1 more of this film's cells was dropped for beginning to crystallise. r²SCAN relaxed the cells to zero pressure, though a cube keeps a shear stress of about 1 GPa, and aged them: it put a vacancy (neutral, and +2) or a proton at each O, or a hydride beside each metal atom, relaxed, undid that and relaxed again, and kept any form that was over 0.04 eV lower with no O–O or metal–metal bond. A wider search can still find lower ones. A sputtered or ALD film isn't made so, and its structure may differ.", "known_errors": "An initial-state shift can have the wrong sign beside a defect: in our first 450 or so defects, r²SCAN's hole added 0.4 to 1.0 eV at a hydroxyl, and took 0.3 to 1.0 eV from a metal with trapped electrons, 0.2 ± 0.1 from a hydride's metal and 0.1 ± 0.2 from an O beside a vacancy. Beside a charged defect that was alone, with no free carriers, the shifts would be roughly 0.2 eV higher for each positive charge and lower for each negative one, which can be 100% of them, and that isn't added. The few drawn atoms leave the zero of the shifts with a hole unsure by about 0.04 eV, or 8% of a shift of 0.5 eV. In five defects' cells, a cutoff of 600 eV or four k-points moved r²SCAN's shifts by at most 0.01 eV, or 2% of their mean size. Between gases, such shifts were within about 5% of those of PySCF with all electrons, though each metal had only two or three gases. No larger cell was tried, and no second code has repeated a film.", "lab_check": "Against hydroxyls' measured O 1s shifts in eight crystalline hydroxides and oxyhydroxides, r²SCAN's were 14% (0.16 eV) off on average, mostly too small, which passes our bar of 25%. LAK's and HSE06's were 12% off. In amorphous InGaZnO₄, ZnGa₂O₄ and ZnAl₂O₄, seven separations of O 1s from a metal's line, less the same in that metal's own oxide, were 92% (0.23 eV) off in r²SCAN, which misses that bar, though the sources themselves scatter by 0.1 to 0.3 eV. The shifts of metal–metal bonds in GaSe and InSe had the right sign and were 33% too small, but are too few for a test. No shift at a vacancy or a hydride was checked.", "series": "XPS shifts: oxygen vacancies in amorphous In–Ga–Zn oxide (In:Ga:Zn = 2:1:2)", "cell": {"name": "cell 7, site 159", "atoms_with_no_defect": "In28 Ga14 Zn28 O91", "side_Å": 12.69, "film's_density_g/cm³": 6.03}, "charge": "0", "metals_about_the_vacant_site_in_the_perfect_film": "In2GaZn", "atoms_within_4_Å_of_the_defect_or_described_below,_by_their_numbers_in_this_cell,_xyz_in_Å": "the vacant site: 0.00 0.00 0.00; Zn 69: 0.43 -0.86 -1.14; Ga 34: -0.96 -0.85 0.91; In 14: 0.85 2.51 -0.14; O 108: 0.42 1.92 1.81; In 1: 1.83 0.09 2.01; O 98: -2.47 0.31 1.15; O 111: 2.52 1.19 0.36; O 86: 0.07 -0.98 2.64; O 101: 2.08 -0.51 -2.04; O 109: -1.74 -2.61 0.68; Zn 63: -1.52 2.08 1.97; O 140: 0.20 -2.68 -1.89; O 131: 0.17 2.60 -2.05; O 78: -1.84 2.80 0.05; O 74: 3.04 -1.35 1.19; In 4: 3.61 -0.41 -0.67; O 126: -0.40 0.28 -3.73", "atoms": [{"line": "O 1s of atom 126", "is": "the most changed O within 4 Å", "neighbours_(and_how_many_O_each_metal_has)": "Ga at 1.87 Å (4 O), In at 2.08 Å (5 O), In at 2.19 Å (6 O)", "from_the_defect_Å": 3.76, "in_the_perfect_film": "Ga at 1.91 Å (5 O), In at 2.13 Å (5 O), Zn at 2.17 Å (4 O), In at 2.30 Å (6 O)", "moved_from_there_Å": 0.16, "initial-state_shift_in_r²SCAN_eV": 0.07, "of_which_the_change_from_the_perfect_film_eV": -0.41, "shift_with_the_hole_eV": {"r²SCAN": 0.02, "LAK": 0.03, "HSE06": 0.03}}, {"line": "Zn 2p of atom 69", "is": "a metal with a share of the trapped electrons", "neighbours": "O at 1.91 and 1.97 Å; nearest metal Ga at 2.49 Å", "from_the_defect_Å": 1.5, "in_the_perfect_film": "O at 1.90, 1.94, 1.95 and 2.17 Å; nearest metal In at 2.99 Å", "moved_from_there_Å": 0.65, "s_electrons_gained_in_r²SCAN": 0.12, "initial-state_shift_in_r²SCAN_eV": 0.9, "of_which_the_change_from_the_perfect_film_eV": 1.11, "shift_with_the_hole_eV": {"r²SCAN": 0.21, "LAK": 0.15, "HSE06": 0.19}}, {"line": "Ga 2p of atom 34", "is": "a metal with a share of the trapped electrons", "neighbours": "O at 1.92, 1.94 and 2.01 Å; nearest metal Zn at 2.49 Å", "from_the_defect_Å": 1.58, "in_the_perfect_film": "O at 1.85, 1.85, 1.87 and 1.92 Å; nearest metal Zn at 3.05 Å", "moved_from_there_Å": 0.32, "s_electrons_gained_in_r²SCAN": 0.1, "initial-state_shift_in_r²SCAN_eV": 0.18, "of_which_the_change_from_the_perfect_film_eV": 0.21, "shift_with_the_hole_eV": {"r²SCAN": -0.27, "LAK": -0.28, "HSE06": -0.3}}], "other_atoms_within_4_Å": {"columns": "the atom (and its neighbours), its distance from the defect in Å, its initial-state shift in r²SCAN, and the change in that from the perfect film, in eV", "rows": ["In 14 (5 O, was 6 O) 2.66 0.08 0.02", "O 108 (In2Zn2) 2.67 -0.11 0.24", "In 1 (5 O, was 6 O) 2.72 -0.11 0.16", "O 98 (InGaZn2) 2.74 -0.11 -0.18", "O 111 (In3Ga) 2.81 -0.06 0.15", "O 86 (In2GaZn) 2.82 0.41 -0.01", "O 101 (In2Zn) 2.96 -0.41 0.27", "O 109 (In3Ga, was In2Ga) 3.21 0.07 0.05", "Zn 63 (5 O) 3.24 -0.36 -0.07", "O 140 (InGaZn) 3.28 -0.06 0.01", "O 131 (In2Zn, was In2GaZn) 3.31 -0.53 -0.18", "O 78 (In2Zn, was In3Zn) 3.35 -0.59 -0.06", "O 74 (In3) 3.53 -0.40 0.10", "In 4 (5 O) 3.70 -0.09 0.15"]}, "initial-state_shifts_in_r²SCAN_of_the_cell's_90_O": {"mean_change_from_the_perfect_film_of_the_11_within_4_Å_eV": 0.0, "greatest_eV": {"here": 0.87, "at_the_same_sites_in_the_perfect_film": 0.9}, "number_over_+0.8_eV": {"here": 1, "at_the_same_sites_in_the_perfect_film": 1}}, "mean_seconds_for_one_hole_on_16_vCPUs,_with_the_last_two_starting_from_r²SCAN's_orbitals": {"the start in PBEsol": 202, "r²SCAN": 368, "LAK": 470, "HSE06": 2565}, "run_times": ["r²SCAN ground state, with core levels and field gradients, in VASP, 2 runs (160 to 161 atoms): 626 to 686 s each on 16 vCPUs (AMD EPYC).", "single points with a core hole in r²SCAN, then LAK, then HSE06, in VASP, 3 runs (160 atoms): 2,667 to 4,671 s each on 16 vCPUs (AMD EPYC, Intel Xeon).", "LAK ground state, with core levels and field gradients, in VASP (160 atoms): 777 s on 16 vCPUs (AMD EPYC).", "HSE06 ground state, with core levels and field gradients, in VASP (160 atoms): 2,239 s on 16 vCPUs (AMD EPYC)."]}